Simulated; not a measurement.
{"formula": "Zr4NiGa", "space_group": "I422", "property": "relaxed structure and formation energy", "method": {"name": "r²SCAN", "program": "dft", "known_error": "On alloys and other crystals with few anions or none in our tests, it missed measured formation enthalpies by 0.05 eV per atom and volumes by 1.5% on average. Its competing phases and elements may have used any of our builds. Put on one zero, their energies agreed within 0.13 meV per atom in nine of ten, but about one magnetic run in fifty ended in another state."}, "notes": ["A learned potential took the relaxation's first steps, and DFT finished it. No distortion of lower symmetry was looked for, except any that an order of spins or orbitals brings, so the crystal may be unstable against one.", "The hull is built from a list of measured and predicted phases of these elements, in the same method. Most of those were relaxed by a learned potential and then loosely by DFT, which in a few left the potential's cell as it was.", "In our tests the cohesive energies of 22 transition metals missed by 0.4 eV per atom on average, and a compound carries its elements' errors in proportion.", "The states at the Fermi level are averaged over about 0.1 eV.", "The formation energy is relative to ω-Zr (lower in r²SCAN than its usual form), ferromagnetic fcc Ni and α-Ga."], "structure": {"cell": {"a": 6.713, "c": 5.14}, "sites": [["Zr", "8j", 0.3421, 0.8421, 0.25], ["Ni", "2a", 0, 0, 0], ["Ga", "2b", 0, 0, 0.5]], "relaxed_in": "r²SCAN", "before_relaxation": {"source": "a calculated one from the Alexandria database", "space_group": "I422", "cell": {"a": 6.743, "c": 5.158}, "sites": [["Zr", "8j", 0.3423, 0.8423, 0.25], ["Ni", "2a", 0, 0, 0], ["Ga", "2b", 0, 0, 0.5]]}}, "values": {"formation_energy_eV_per_atom": -0.376, "energy_above_hull_meV_per_atom": 41, "cohesive_energy_eV_per_atom": 5.42, "band_gap_eV": 0.0, "states_at_fermi_level_per_eV_per_atom": 1.13, "unenhanced_sommerfeld_coefficient_mJ_per_K2_per_mol_of_atoms": 2.65, "density_g_per_cm3": 7.07, "volume_Å3_per_atom": 19.3, "magnetic_order": "none", "dimensions_of_bonding": 3, "is_polar": false, "nearest_neighbours_Å": {"Ni–Ga": 2.57, "Zr–Ni": 2.84}, "neighbours": {"Zr": "2 Ni at 2.84 Å, 2 Ga at 2.84 Å and 11 Zr at 3.00 to 3.58 Å", "Ni": "2 Ga at 2.57 Å (180° apart) and 8 Zr at 2.84 Å", "Ga": "2 Ni at 2.57 Å (180° apart) and 8 Zr at 2.84 Å"}, "lowest_mixture_of_other_formulas": [{"formula": "Zr2Ga", "space_group": "I4/mcm", "share_of_atoms": 0.5, "formation_energy_eV_per_atom": -0.53, "structure_is_from": "the Materials Project"}, {"formula": "Zr2Ni", "space_group": "I4/mcm", "share_of_atoms": 0.5, "formation_energy_eV_per_atom": -0.305, "structure_is_from": "the Materials Project"}], "energy_above_that_mixture_meV_per_atom": 41}, "notes_on_the_results": {"notes": ["Another structure of this formula, one from Alexandria in space group P4/mcc, lies 13 meV per atom below the crystal. That structure has a formation energy of −0.389 eV per atom and 19.5 Å³ per atom, and is listed with 12 atoms in its primitive cell. On its own mesh of k-points, that structure's gap is zero in r²SCAN.", "No lower state came from starting with parallel or opposed spins."]}, "run_times": {"relaxation_and_ground_state": ["The learned potential PET-OMat, first guess at the structure, which DFT may not use (6 atoms): 8 s on 4 vCPUs (Intel Xeon).", "r²SCAN single point, 17 runs: from 8 s (6 atoms, 7×7×7 k-mesh, light settings) to 54 s (12 atoms, 160 k-points, spin-polarised, light settings) on 4 vCPUs, summing to 7.1 min.", "r²SCAN relaxation (6 atoms, 320 k-points, 5 steps): 20 s on 4 vCPUs (Intel Xeon).", "r²SCAN relaxation (6 atoms, 768 k-points, 5 steps): 12 s on 16 vCPUs (AMD EPYC).", "r²SCAN single point with band energies (6 atoms, 360 k-points, bands at 216 k-points): 27 s on 4 vCPUs (AMD EPYC).", "Together these used 35 vCPU-minutes."]}}